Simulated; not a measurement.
{"formula": "CaAuZn", "space_group": "Pnma", "property": "plasma frequency and Fermi velocity", "method": {"name": "r²SCAN", "program": "The DFT code and BoltzTraP2 26.3.1", "known_error": "In our tests on 28 metals, its plasma frequencies missed the measured ones by 13% in the median and were mostly too high, most of all in the magnets Fe and FeSn, at 1.7 and 2.6 times the measured."}, "notes": ["BoltzTraP2 interpolated the bands from 2430 irreducible k-points. The sums over the Fermi surface are at 300 K, without spin–orbit coupling. The plasma frequency is Drude's, unscreened. All electrons are taken to have one mean free path λ, which isn't calculated. Correlations that make electrons heavier are left out."], "caution": "The crystal's structure or ground state is in some doubt; see the notes after the results.", "values": {"plasma_frequency_eV": 4.91, "rms_fermi_velocity_1e5_m_per_s": 6.17, "resistivity_times_mean_free_path_1e-16_ohm_m2": 13.6, "lowest_plasma_frequency_eV": 4.35, "highest_plasma_frequency_eV": 5.73, "resistivity_times_mean_free_path_along_best_axis_1e-16_ohm_m2": 10.6, "resistivity_times_mean_free_path_along_worst_axis_1e-16_ohm_m2": 17.8}, "structure": {"cell": {"a": 7.226, "b": 4.479, "c": 7.821}, "sites": [["Ca", "4c", 0.0091, 0.25, 0.1957], ["Au", "4c", 0.2887, 0.25, 0.9004], ["Zn", "4c", 0.1705, 0.25, 0.5769]], "relaxed_in": "r²SCAN", "starting_structure": "a calculated one from the Alexandria database"}, "ground_state": {"method": "r²SCAN", "program": "dft", "energy_above_hull_meV_per_atom": 0, "magnetic_order": "none"}, "notes_on_the_results": {"notes": ["The plasma frequency is 5.73 eV along b, 4.54 along a and 4.35 along c, with a root mean square of 4.91. On their own k-mesh, these sums have 0.51 states per eV and atom at the Fermi level.", "The resistivity times λ is 10.6 × 10⁻¹⁶ Ω m² along b, 14.4 along a and 17.8 along c, with a harmonic mean of 13.6.", "The remaining notes are on the crystal's structure and ground state.", "Learned potentials relaxed some other structures of this formula and put them higher, and DFT didn't calculate them, so one may still be lower."]}, "run_times": {"this_property": ["r²SCAN single point with band energies, 10 runs (12 atoms, 168 k-points): from 12 s (bands at 63 k-points) to 47 s (bands at 1,215 k-points) on 16 vCPUs, summing to 4.2 min.", "BoltzTraP2, band interpolation and Boltzmann transport, 5 runs (12 atoms, 8 bands): from 5 s (63 irreducible k-points) to 36 s (2,430 irreducible k-points) on 4 vCPUs (AMD EPYC), summing to 62 s.", "Together these used 71 vCPU-minutes."]}}